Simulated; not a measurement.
{"formula": "Hf8AgZn3", "space_group": "P4/mmm", "property": "electric field gradients and quadrupole couplings", "method": {"name": "r²SCAN", "program": "dft", "known_error": "In our tests on 74 crystals, 83 quadrupole couplings of various elements lay typically 10% from the measured ones, and within 25% four times in five, though small ones can be far off."}, "notes": ["The gradients are for atoms at rest. Vzz is the tensor's principal value of largest size. A coupling is the size of eQVzz/h, for the isotope's tabulated quadrupole moment Q (Stone, IAEA, INDC(NDS)-0833, 2021). A site's number counts its element's sites in the structure's order.", "Spin–orbit coupling is left out, which can move the gradients at and beside Hf. In our tests it moved some heavy elements' by next to nothing, and Bi's in Bi₂Se₃ by over half."], "caution": "Some of these results are doubtful; see the notes after them.", "structure": {"cell": {"a": 3.227, "c": 22.759}, "sites": [["Hf", "2g", 0, 0, 0.1755], ["Hf", "2g", 0, 0, 0.3313], ["Hf", "2h", 0.5, 0.5, 0.0858], ["Hf", "2h", 0.5, 0.5, 0.4218], ["Ag", "1a", 0, 0, 0], ["Zn", "1b", 0, 0, 0.5], ["Zn", "2h", 0.5, 0.5, 0.2535]], "relaxed_in": "r²SCAN", "starting_structure": "a guess, made by putting other elements into another crystal's structure, and relaxing or resizing it with learned potentials"}, "values": {"sites": {"Hf1": {"Vzz_1e21_V_per_m2": 0.69, "asymmetry": 0.0, "isotope": "177Hf", "quadrupole_coupling_size_MHz": 56.3, "highest_NQR_line_MHz": 12.1}, "Hf2": {"Vzz_1e21_V_per_m2": 2.58, "asymmetry": 0.0, "isotope": "177Hf", "quadrupole_coupling_size_MHz": 210, "highest_NQR_line_MHz": 45.1}, "Hf3": {"Vzz_1e21_V_per_m2": 3.75, "asymmetry": 0.0, "isotope": "177Hf", "quadrupole_coupling_size_MHz": 305, "highest_NQR_line_MHz": 65.4}, "Hf4": {"Vzz_1e21_V_per_m2": 1.44, "asymmetry": 0.0, "isotope": "177Hf", "quadrupole_coupling_size_MHz": 117, "highest_NQR_line_MHz": 25.1}, "Ag": {"Vzz_1e21_V_per_m2": -6.98, "asymmetry": 0.0}, "Zn1": {"Vzz_1e21_V_per_m2": -1.28, "asymmetry": 0.0, "Vzz_axis": "along c", "isotope": "67Zn", "quadrupole_coupling_size_MHz": 3.77, "highest_NQR_line_MHz": 1.13}, "Zn2": {"Vzz_1e21_V_per_m2": -1.3, "asymmetry": 0.0, "Vzz_axis": "along c", "isotope": "67Zn", "quadrupole_coupling_size_MHz": 3.84, "highest_NQR_line_MHz": 1.15}}}, "ground_state": {"method": "r²SCAN", "program": "dft", "energy_above_hull_meV_per_atom": 0, "magnetic_order": "none"}, "notes_on_the_results": {"notes": ["At Zn1, a coarser mesh of k-points changes the gradient by 7%.", "At Zn2, a coarser mesh of k-points changes the gradient by 7%.", "At Hf1, Hf2, Hf3, Hf4 and Ag, a coarser mesh of k-points may change the gradient by up to a quarter, or by 0.04 × 10²¹ V/m² where it is small."]}, "run_times": {"this_property": ["r²SCAN single point with electric field gradients (12 atoms, 784 k-points): 17 s on 16 vCPUs (AMD EPYC).", "r²SCAN single point with electric field gradients (12 atoms, 484 k-points): 76 s on 4 vCPUs (Intel Xeon).", "Together these used 9.6 vCPU-minutes."]}}